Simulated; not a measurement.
{"series": "Films of YAu2 (space group I4/mmm) with diffuse faces", "what_changes": "the face and the current's direction", "about": "These values are gathered from the members' own records, and the series may have further members that aren't given here. A pair of members is compared in the methods that have both. The methods disagree on it if two put it in opposite orders, each by more than any stated margin, and it's otherwise too close to tell if one is within that margin. Signs are counted likewise. A percentage is null where the mean size is within the margin. Agreement between methods doesn't show that they're right.", "quantities": [{"quantity": "the resistivity at 10 nm and 295 K, in µΩ cm", "methods_and_checks": ["Plane-wave PAW DFT, on perfect crystals, each at its functional's own 0 K lattice. Each film or square line is a flawless single crystal at 295 K, with the bulk's bands, and with walls that are assumed to scatter every electron diffusely. Grain boundaries, liners, surface states and confinement are left out, so the narrowest widths only show that model's limit. It's solved in the relaxation-time approximation, in which each state takes the transport time of the nearest patch of the Fermi surface in the bulk's full Boltzmann solution for scattering by phonons. A mean is over 192 evenly spread orientations, as for long grains in series. This model passed its lab check on elemental metals' films. With diffuse faces the main method differed from 16 measured rises in resistivity of thin single-crystal films, of 6 elemental metals and nearly all from one laboratory, by 39% on average (12 too low), where our limit for passing is 50%, and gave about half of the one magnet's. It differed from 12 less certain values by a factor of 1.5 on average. An earlier study of this model missed a stricter limit on more films. Lines are unchecked. No compound has a firm check. The indices count a conventional cell whose a, b and c are 3.73, 3.73 and 9.02 Å."], "members": [{"member": "(001), with the current along [100]", "r²SCAN": 18.5, "PBEsol": 16.9, "RPBE": 19.9, "r²SCAN with spin–orbit coupling": 19.8}, {"member": "(001), with the current at right angles to [100]", "r²SCAN": 18.5, "PBEsol": 16.9, "RPBE": 19.9, "r²SCAN with spin–orbit coupling": 19.8}, {"member": "(100), with the current along [010]", "r²SCAN": 19.2, "PBEsol": 17.7, "RPBE": 20.3, "r²SCAN with spin–orbit coupling": 20.8}, {"member": "(100), with the current at right angles to [010]", "r²SCAN": 14.5, "PBEsol": 14.8, "RPBE": 15.1, "r²SCAN with spin–orbit coupling": 16.5}, {"member": "(110), with the current along [1-11]", "r²SCAN": 16.7, "PBEsol": 16.5, "RPBE": 17.7, "r²SCAN with spin–orbit coupling": 18.7}, {"member": "(110), with the current at right angles to [1-11]", "r²SCAN": 20.1, "PBEsol": 18.8, "RPBE": 21.2, "r²SCAN with spin–orbit coupling": 21.9}, {"member": "(101), with the current along [010]", "r²SCAN": 19.5, "PBEsol": 18.0, "RPBE": 20.8, "r²SCAN with spin–orbit coupling": 21.0}, {"member": "(101), with the current at right angles to [010]", "r²SCAN": 16.1, "PBEsol": 16.0, "RPBE": 16.9, "r²SCAN with spin–orbit coupling": 18.2}, {"member": "(111), with the current along [1-10]", "r²SCAN": 21.6, "PBEsol": 19.8, "RPBE": 22.7, "r²SCAN with spin–orbit coupling": 23.3}, {"member": "(111), with the current at right angles to [1-10]", "r²SCAN": 15.4, "PBEsol": 15.5, "RPBE": 16.0, "r²SCAN with spin–orbit coupling": 17.4}], "agreement": {"margin": 0.2, "all methods": {"on_each_member's_sign": {"agree": 10, "disagree": 0}, "on_each_pair's_order": {"agree": 43, "disagree": 0, "too_close_to_tell": 2}}, "PBEsol against r²SCAN": {"on_each_member's_sign": {"agree": 10, "disagree": 0}, "on_each_pair's_order": {"agree": 44, "disagree": 0, "too_close_to_tell": 1}, "mean_difference": -0.92, "mean_absolute_difference_as_percent_of_the_mean_size": 5.6, "mean_absolute_difference_in_changes_between_members_as_percent_of_their_mean_size": 35.0}, "RPBE against r²SCAN": {"on_each_member's_sign": {"agree": 10, "disagree": 0}, "on_each_pair's_order": {"agree": 44, "disagree": 0, "too_close_to_tell": 1}, "mean_difference": 1.04, "mean_absolute_difference_as_percent_of_the_mean_size": 5.8, "mean_absolute_difference_in_changes_between_members_as_percent_of_their_mean_size": 12.9}, "r²SCAN with spin–orbit coupling against r²SCAN": {"on_each_member's_sign": {"agree": 10, "disagree": 0}, "on_each_pair's_order": {"agree": 43, "disagree": 0, "too_close_to_tell": 2}, "mean_difference": 1.73, "mean_absolute_difference_as_percent_of_the_mean_size": 9.6, "mean_absolute_difference_in_changes_between_members_as_percent_of_their_mean_size": 13.1}}}]}